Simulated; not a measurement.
{"formula": "NiCu2Au", "space_group": "Pmmm", "property": "plasma frequency and Fermi velocity", "method": {"name": "r²SCAN", "program": "The DFT code and BoltzTraP2 26.3.1", "known_error": "In our tests on 28 metals, its plasma frequencies missed the measured ones by 13% in the median and were mostly too high, most of all in the magnets Fe and FeSn, at 1.7 and 2.6 times the measured."}, "notes": ["BoltzTraP2 interpolated the bands from 612 irreducible k-points. The sums over the Fermi surface are at 300 K, without spin–orbit coupling. The plasma frequency is Drude's, unscreened. All electrons are taken to have one mean free path λ, which isn't calculated. Correlations that make electrons heavier are left out."], "structure": {"cell": {"a": 2.743, "b": 3.364, "c": 5.51}, "sites": [["Ni", "1a", 0, 0, 0], ["Cu", "2t", 0.5, 0.5, 0.2222], ["Au", "1c", 0, 0, 0.5]], "relaxed_in": "r²SCAN", "starting_structure": "a calculated one from the Alexandria database"}, "values": {"plasma_frequency_eV": 5.77, "rms_fermi_velocity_1e5_m_per_s": 6.58, "resistivity_times_mean_free_path_1e-16_ohm_m2": 9.98, "lowest_plasma_frequency_eV": 5.54, "highest_plasma_frequency_eV": 6.19, "resistivity_times_mean_free_path_along_best_axis_1e-16_ohm_m2": 8.93, "resistivity_times_mean_free_path_along_worst_axis_1e-16_ohm_m2": 11.1}, "ground_state": {"method": "r²SCAN", "program": "dft", "energy_above_hull_meV_per_atom": 66, "magnetic_order": "none"}, "notes_on_the_results": {"notes": ["The plasma frequency is 6.19 eV along b, 5.56 along c and 5.54 along a, with a root mean square of 5.77. On their own k-mesh, these sums have 0.37 states per eV and atom at the Fermi level.", "The resistivity times λ is 8.93 × 10⁻¹⁶ Ω m² along b, 10.1 along a and 11.1 along c, with a harmonic mean of 9.98."]}, "run_times": {"this_property": ["r²SCAN single point with band energies, 3 runs (4 atoms, 800 k-points): from 14 s (bands at 240 k-points) to 27 s (bands at 320 k-points) on 4 vCPUs (Intel Xeon), summing to 61 s.", "BoltzTraP2, band interpolation and Boltzmann transport, 2 runs (4 atoms, 6 bands): 15 s (240 irreducible k-points) and 16 s (612 irreducible k-points) on 4 vCPUs (Intel Xeon).", "Together these used 6.1 vCPU-minutes."]}}